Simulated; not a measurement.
{"step": "SiH3Cl* → SiH3* + Cl*", "covered_by": "CH3*, 14 in the cell, or 10.3 a nm²", "face": "C54-TiSi₂(111)", "about": "Part of a network of reactions for the thermal atomic layer deposition of TiSi2 on itself. The slab was cut from the crystal at rev-vdW-DF2's lattice (a = 4.805, b = 8.267, c = 8.541 Å), and is 6.9 Å thick, with its lowest 42% of atoms held and Si outermost. In rev-vdW-DF2 it had the lowest surface energy of 26 endings of 9 low-index faces that aren't polar, each in its smallest cell, at chemical potentials midway between those of the film's equilibria with its two neighbouring solids. In rev-vdW-DF2's tests of this slab with Cl, CO and an adatom, a finer k-mesh than the energies' moved an energy of adsorption by up to 0.01 eV (1.1%), a wider cell (where the site was the same) by 0.006 eV (0.5%), and more held layers by 0.04 eV (3.5%), where the percentages are of those energies' mean size. The film is taken to be this form of the crystal, though it may grow in another, or be amorphous.", "method": "Plane-wave PAW DFT in our DFT code. rev-vdW-DF2 made the structures and vibrations, from starts that learned potentials proposed, and r²SCAN+rVV10, optB88-vdW and RPBE are single points on those structures. optB88-vdW is close kin to rev-vdW-DF2, so their agreement shows little. RPBE has no dispersion, so it binds large fragments too weakly, to the slab and to each other. A star marks what is adsorbed. Energies are electronic, with no zero-point energy unless they say so. PET-MAD ran with D3 dispersion. The slab is Ti24Si48, with its lowest 30 atoms held, in a cell of 1.36 nm² by 27.5 Å, with a dipole correction. Its k-mesh is 2×2 shifted for structures and 3×3 for energies, which are extrapolated from a Gaussian smearing of 0.2 eV. Each energy had a search for lower electronic states. rev-vdW-DF2's also tested for a magnet, and the other methods have spin only where it found one. In a bond or a structure the slab's atoms are marked (s) and the layer's (l), and z is from the slab's highest atom under the layer alone. Atoms count as bonded within 1.22 times the sum of their covalent radii plus 0.1 Å, and hollows of different stacking aren't told apart. Wavenumbers are with the slab held still, so by the reduced mass the stretch of a bond to one of its atoms is too low, by up to about half where that atom is much the lighter. The layer is held still too, so the stretch of a heavy atom's bond to one of its light atoms can be several times too low. The layer's copies are spectators, and whatever the equation names is added to them. Every structure has that same count, which stay whole on the slab but are arranged anew, and its energy is taken against the layer alone, as its own search arranged it, which needn't be the lowest way. What is added can squeeze the spectators into the rest of a small cell, which can cost more than on a wide face at this coverage. Only a metal atom that is added, bare or in a complex, may bond to spectators, and not if one of its ligands is their like. Any other bond to one counts as another species, and so as another step. Whether such a layer would form, or last at a process's temperature, isn't tested here. Each reactant and product is at its lowest found, in a cell of its own with the whole layer. But SiH3Cl* was sought by landing the free molecule, so a lower form may lie behind a barrier. A path may pass through such a form, and the values still count from the given one.", "the_layer_alone_in_rev-vdW-DF2": {"copies_by_their_bonds": {"C to 1 Si": 9, "C to 1 Si and 1 Ti; H to 1 Ti": 3, "C to 1 Si and 1 Ti": 1, "C to 1 Si and 2 Ti; H to 1 Ti (×2)": 1}, "it_rebuilds_the_face": "It moves atoms of the slab by up to about 1.6 Å."}, "search": "The learned potential PET-MAD began 18 scans and 40 guesses with the bonds half made, tried tops in 112 further arrangements of the spectators, and refined the lowest. DFT tried 1 of its lowest paths, and a lower one may exist. Moves between sites, of the spectators too, are taken to be faster than the step.", "known_errors": ["Against 15 barriers of small molecules on Ru, Rh, Ir and NiAl, derived from measurements (three are those of functionals that match molecular beams, one of them RPBE), the mean absolute error was 0.41 eV (46% of the mean size) in rev-vdW-DF2, 0.50 (55%) in r²SCAN+rVV10, 0.35 (39%) in optB88-vdW and 0.16 (18%) in RPBE. On average rev-vdW-DF2 put the 7 from the gas 0.56 eV (77%) too low, the 5 splittings on the surface 0.29 eV (31%) too low and the 3 recombinations 0.28 eV (22%) too high. In rev-vdW-DF2, 29 differences between them of over 0.2 eV (0.87 on average) were 58% off, and 86% had the right sign. So rev-vdW-DF2 missed our pass mark (0.2 eV and 25%, with differences under 50% off and 85% right in sign). RPBE met it. Trends between faces are barely tested. No measured case had a halogen, a precursor or a large ligand, or was on Mo or a silicide.", "That check is of clean faces. Among spectators only two values were checked, water's binding among O on Ru and CO's barrier to burning among O on Rh (with 0.44 of a layer, against the measured 0.5), and the mean absolute error was 0.18 eV (20% of the mean size) in rev-vdW-DF2, 0.33 (37%) in r²SCAN+rVV10, 0.18 (21%) in optB88-vdW and 0.27 (30%) in RPBE. These are too few for a pass.", "A lower arrangement may exist. A fragment that is no step's reactant has seldom had such a start.", "Of 161 random states and tops on covered faces, a search twice as long from another seed found one lower by over 0.1 eV for 29 (18%), by 1.12 eV at most, and only a higher one for 25. It found one for 1 of the 2 that had none.", "In 14 random cases with no spin in the narrower cells, VASP's r²SCAN+rVV10 gave the saddles' heights over their two ends within 0.008 eV of this program's on average (1.0% of their mean size), and 0.04 eV at worst."], "outcome": "The top is a saddle that was converged on DFT's forces, with a negative curvature along its mode. DFT relaxations from its two sides gave the structures before and after it. Those could stop at 0.05 eV/Å, so either may be a shelf and no true minimum.", "top_above_the_reactants_eV": {"covered": {"r²SCAN+rVV10": 2.41, "optB88-vdW": 2.65, "RPBE": 3.42}, "clean": {"rev-vdW-DF2": 0.22, "r²SCAN+rVV10": 0.22, "optB88-vdW": 0.37, "RPBE": 0.48}}, "top_above_the_free_molecule_eV": {"covered": {"r²SCAN+rVV10": 2.11, "optB88-vdW": 2.26, "RPBE": 3.56, "signs": "agree"}, "clean": {"rev-vdW-DF2": -0.07, "r²SCAN+rVV10": -0.06, "optB88-vdW": 0.02, "RPBE": 0.63}}, "top_above_the_products_eV": {"covered": {"r²SCAN+rVV10": 1.9, "optB88-vdW": 2.0, "RPBE": 2.32}, "clean": {"r²SCAN+rVV10": 0.62, "optB88-vdW": 0.63}}, "reaction_energy_eV": {"covered": {"r²SCAN+rVV10": 0.51, "optB88-vdW": 0.65, "RPBE": 1.1, "signs": "agree"}, "clean": {"rev-vdW-DF2": -0.38, "r²SCAN+rVV10": -0.4, "optB88-vdW": -0.26, "RPBE": -0.11}}, "rates": {"about": "By transition-state theory, at kT/h over the highest in free energy of the top and the two sides, with no tunnelling, diffusion or count of equivalent paths. Where two fragments meet, a constant is per site, and is to be multiplied by both coverages. The adsorbate's atoms vibrate harmonically on a rigid slab, with imaginary modes and those under 50 cm⁻¹ raised to that, which understates the entropy of what is loosely bound. They leave out the layer's own vibrations and the entropy of its arrangements.", "°C": [200, 300, 400], "forward": {"rev-vdW-DF2_zero_point_change_to_the_top_eV": -0.02, "rev-vdW-DF2_prefactor_over_the_top_at_300_°C_per_s": "1.7e+10", "log10_rate_constant_per_s": {"rev-vdW-DF2": [-15.7, -11.2, -8.0], "r²SCAN+rVV10": [-15.2, -10.8, -7.7], "optB88-vdW": [-17.7, -12.9, -9.5], "RPBE": [-26.0, -19.7, -15.3], "range": [10.8, 8.9, 7.6], "range_without_RPBE": [2.5, 2.1, 1.8]}}, "backward": {"rev-vdW-DF2_zero_point_change_to_the_top_eV": -0.04, "rev-vdW-DF2_prefactor_over_the_top_at_300_°C_per_s": "5.2e+12", "log10_rate_constant_per_s": {"rev-vdW-DF2": [-6.7, -3.3, -0.9], "r²SCAN+rVV10": [-7.1, -3.7, -1.2], "optB88-vdW": [-8.2, -4.5, -1.9], "RPBE": [-11.6, -7.4, -4.4], "range": [4.9, 4.1, 3.5], "range_without_RPBE": [1.5, 1.2, 1.0]}}, "from_the_gas": {"about": "Of an ideal gas that is trapped at every collision, and then either leaves or takes this step, on 15 sites a nm². It assumes a free way to where the path begins, which may be a ready hole in the layer, so the real chance may be orders of magnitude lower.", "collisions_per_site_and_s_at_10_Pa": [9900.0, 9000.0, 8300.0], "log10_chance_per_collision_if_the_way_in_is_free": {"rev-vdW-DF2": [-27.9, -23.8, -20.8], "r²SCAN+rVV10": [-27.4, -23.3, -20.4], "optB88-vdW": [-28.9, -24.6, -21.5], "RPBE": [-42.8, -36.1, -31.3], "range": [15.4, 12.8, 10.9], "range_without_RPBE": [1.5, 1.3, 1.1]}}}, "in_rev-vdW-DF2": {"apart": {"SiH3Cl*": "it lies clear of the slab", "Cl*": "Cl to 1 Si", "SiH3*": "Si to 1 Si and 1 Ti; H to 1 Ti"}, "along_the_path": {"before": {"eV_against_the_top_on_the_structures_mesh": -0.41, "parting_Si1–Cl5_Å": 2.18, "bonded": "Si to 1 Si and 2 Ti; H to 1 Ti (×2)"}, "top": {"eV_against_the_top_on_the_structures_mesh": 0.0, "parting_Si1–Cl5_Å": 2.89, "bonded": "Si to 1 Si and 2 Ti; H to 1 Ti (×2)"}, "after": {"eV_against_the_top_on_the_structures_mesh": -0.51, "parting_Si1–Cl5_Å": 4.74, "bonded": "Si to 2 Si and 2 Ti; H to 1 Ti (×2)"}}, "at_the_top": {"bonds_to_the_slab_Å": {"Si1–Si(s)": [2.32], "Si1–Ti(s)": [2.71, 2.95], "H3–Ti(s)": [2.14], "H4–Ti(s)": [1.93]}, "own_bonds_Å": {"Si1–H2": 1.48, "Si1–H3": 1.55, "Si1–H4": 1.56}, "bader_charge_e": -0.74, "bader_charges_e": {"Si1": 1.85, "H2": -0.58, "H3": -0.65, "H4": -0.66, "Cl5": -0.7}, "work_function_eV": {"the_layer_alone": 3.66, "with_it": 4.58}, "wavenumbers_cm-1": "83i 97 137 180 221 275 514 572 674 732 893 1194 1735 1772 2191", "to_the_nearest_spectators_Å": ["Cl5–H(l) 2.20", "Cl5–H(l) 2.54", "H4–C(l) 2.54"]}}, "notes": ["In RPBE the reactant lies above the free molecule at this structure, so barriers and rates from that state mean little there."], "doubts": ["Some of these results are doubtful; see the notes after them."], "notes_on_the_results": {"doubts": ["SiH3Cl*, with the layer, moves an atom of the slab by about 1.66 Å, so it doesn't simply lie on the face as that was cut.", "SiH3Cl* on the clean face has a pose 0.24 eV lower in rev-vdW-DF2 that counts as broken, though its Si–H distance is only 1.93 Å, so its energy depends on where a bond is taken to end.", "In rev-vdW-DF2 3 of 5 starts of SiH3Cl* on the clean face didn't stay as they were. The lowest of those became SiH2Cl* + H*, 0.24 eV below the given state, which may be short-lived.", "Cl*, with the layer, moves an atom of the slab by about 1.93 Å, so it doesn't simply lie on the face as that was cut.", "In rev-vdW-DF2 3 of 4 starts of Cl* didn't stay as they were. The lowest of those moved an atom of the surface by 2.6 Å, 0.95 eV below the given state, which may be short-lived.", "SiH3*, with the layer, moves an atom of the slab by about 1.89 Å, so it doesn't simply lie on the face as that was cut.", "The top, with the layer, moves an atom of the slab by about 1.79 Å, so it doesn't simply lie on the face as that was cut.", "Past the top one product has yet to bond to the surface. DFT didn't follow the rest of the way, so the barrier may be too low."]}, "run_times": ["a search for a fragment's layers with the learned potential PET-MAD (168 atoms): 6,295 s on 16 vCPUs (AMD EPYC).", "anneals by molecular dynamics, and relaxations with a learned potential, and not DFT (128 atoms): 128 s on one shared H100.", "relaxations with a learned potential, and not DFT (128 atoms): 2 s on one shared H100.", "rev-vdW-DF2 relaxation of a slab in our DFT code, 5 runs (128 atoms): 101 to 342 s each on 16 vCPUs (AMD EPYC).", "rev-vdW-DF2 single point on a slab in our DFT code, with a search for lower electronic states, 4 runs (128 to 133 atoms): 39 to 401 s each on 16 vCPUs (AMD EPYC).", "a search for a fragment's poses with the learned potential PET-MAD (77 atoms): 206 s on 16 vCPUs (AMD EPYC).", "a search for a step's saddles with the learned potential PET-MAD, 2 runs (77 to 133 atoms): 1,537 to 3,634 s each on 16 vCPUs (AMD EPYC).", "a search for a fragment's poses among spectators with the learned potential PET-MAD (133 atoms): 1,081 s on 16 vCPUs (AMD EPYC).", "rev-vdW-DF2 search for a saddle and its ends in our DFT code, with the learned potential PET-MAD choosing the steps (133 atoms): 476 s on 16 vCPUs (AMD EPYC).", "r²SCAN+rVV10 single point on a slab in our DFT code, with a search for lower electronic states, 2 runs (128 to 133 atoms): 152 to 388 s each on 16 vCPUs (AMD EPYC, Intel Xeon).", "optB88-vdW single point on a slab in our DFT code, with a search for lower electronic states, 2 runs (128 to 133 atoms): 56 to 105 s each on 16 vCPUs (AMD EPYC, Intel Xeon).", "RPBE single point on a slab in our DFT code, with a search for lower electronic states, 2 runs (128 to 133 atoms): 42 to 79 s each on 16 vCPUs (AMD EPYC, Intel Xeon).", "rev-vdW-DF2 force constants of an adsorbate by finite differences in our DFT code (133 atoms): 1,134 s on 16 vCPUs (Intel Xeon)."]}